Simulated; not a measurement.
{"formula": "RbLiHg2F8", "space_group": "P-1", "property": "Bader charges", "method": {"name": "r²SCAN, with Bader's analysis of the density", "program": "our DFT code", "known_error": "In our tests on over 100 crystals, our DFT code's and VASP's mean charges of an element differed by 0.01 e in the median, and by about 0.3 e at most, in perchlorates, where our DFT code's match a calculation with all the electrons."}, "notes": ["A Bader charge is not an oxidation state: in a salt it's usually smaller, and in an alloy it also counts how the atoms share the space.", "Our own script averages the atoms' charges, and gives any maximum of the density on a bond between two like atoms of a non-metal or metalloid to those atoms.", "The values leave out spin–orbit coupling.", "The remaining notes are on the crystal's structure and ground state.", "r²SCAN can choose the wrong magnetic order, or give one to a crystal that really has none."], "caution": "The crystal's structure or ground state is in some doubt; see the notes after the results.", "values": {"mean_charges_e": {"Rb": 0.93, "Li": 0.93, "Hg": 1.61, "F": -0.64}, "mean_basin_volumes_Å3": {"Rb": 25.9, "Li": 3.4, "Hg": 16.9, "F": 15.9}}, "structure": {"cell": {"a": 3.719, "b": 4.811, "c": 10.993, "alpha": 90.15, "beta": 86.01, "gamma": 95.83}, "sites": [["Rb", "1a", 0, 0, 0], ["Li", "1b", 0, 0, 0.5], ["Hg", "2i", 0.5103, 0.497, 0.2975], ["F", "2i", 0.0435, 0.2655, 0.3703], ["F", "2i", 0.0281, 0.2809, 0.7817], ["F", "2i", 0.5088, 0.7803, 0.437], ["F", "2i", 0.4942, 0.7421, 0.8569]], "relaxed_in": "r²SCAN", "starting_structure": "a calculated one from the Alexandria database"}, "ground_state": {"method": "r²SCAN", "program": "our DFT code", "energy_above_hull_meV_per_atom": 41, "magnetic_order": "antiferromagnetic"}, "repeats": [{"of": "Bader's analysis", "report": ["The program critic2 divided VASP's r²SCAN density of our DFT code's structure among the atoms by Bader's method.", "Bader charges, in e, as each element's mean: Rb +0.93, Li +0.93, Hg +1.61 and F −0.63."]}], "notes_on_the_results": {"notes": ["The basins leave out 2% of the cell, where the density is under 0.001 electrons per bohr³.", "The remaining notes are on the crystal's structure and ground state.", "The crystal's relaxation moved far from the starting structure.", "At its size, the gap in r²SCAN is typically 20 to 40% too narrow, by our tests, and can be under half the real one."]}, "run_times": {"this_property": ["Our DFT code, r²SCAN single point with Bader charges (12 atoms, 210 k-points, spin-polarised): 61 s on 16 vCPUs (Intel Xeon)."]}}